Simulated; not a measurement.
{"material": "PbSnO₃/PbZr₀.₂₅Hf₀.₇₅O₃ on PbZr₀.₂₅Hf₀.₇₅O₃(001)", "family": "junctions of perovskite oxides", "design": {"substrate": "PbZr0.25Hf0.75O3", "face": "001", "first": "PbSnO3", "second": "PbZr0.25Hf0.75O3"}, "junction": "PbSnO₃/PbZr₀.₂₅Hf₀.₇₅O₃ on PbZr₀.₂₅Hf₀.₇₅O₃(001)", "structure": "perovskite", "substrate": "PbZr₀.₂₅Hf₀.₇₅O₃", "face": "(001)", "method": {"program": "dft", "version": "0.2.0 for most permittivities and relaxations of superlattices", "settings": "PAW at 520 eV. Each layer is relaxed in r²SCAN as a strained bulk crystal. Its band edges are those of a dielectric-dependent hybrid, which is PBE0 with its share of exact exchange set once to the inverse of the layer's electronic permittivity in r²SCAN. r²SCAN adds the shifts from a finer k-mesh and from spin–orbit coupling. The potentials at the atoms of an r²SCAN superlattice line up the two layers, whose middles are held while the interfaces relax, and the barriers are the mean of its two interfaces'."}, "check_against_measurements": {"summary": "The barrier for holes was compared with five measured junctions (Schafranek et al., 2011; Treske et al., 2015; Baniecki et al., 2017; Kim et al., 2019; Hoffmann et al., 2026), which are too few for a verdict. Two of the five are photoemission values that their authors think 0.3 and 0.4 eV too small, and two more junctions were left out since laboratories disagree. Its mean error was 0.58 eV in a value, more than the measured values' mean size of 0.34 eV, and 0.43 eV in a change between two junctions, which beats predicting no change (0.73 eV) only through one of the five. Two barriers calculated as 1.1 eV were measured as 0.16 and 0.30 eV, and one calculated as −0.54 eV as 0.15 eV. HSE06, which hadn't been chosen beforehand, did better on the same five, with 0.37 eV in a value and 0.16 eV in a change. The barrier for electrons did worse than predicting no change, with a mean error of 1.2 eV on six junctions, whose values were derived from valence offsets and gaps, or from tunnelling fits that their authors call underestimates (Kim et al., 2017 and 2019; Cho et al., 2021). Alloys and the gaps are unchecked.", "properties": {"barrier for holes": {"bar": "missed, with too few cases, an error in a change of 0.43 eV, against a bar of 0.35 and 0.73 for predicting no change, and an error in a value of 0.58 eV, against a bar of 0.17", "least_change_taken_as_resolved": "0.75 eV"}}, "failed": {"barrier for electrons": "an error in a change of 0.83 eV, against a bar of 0.13 and 0.27 for predicting no change"}}, "warnings": "An alloy is one small ordered cell, the interfaces are undoped, and the atoms don't vibrate. Whether a layer could be grown, or would relax its strain, separate or take another structure, is untested. Each bulk layer keeps a centre of inversion, so a ferroelectric is calculated unpolarised. The superlattice's free planes can polarise. In five junctions with a titanate, barring their moves in the plane changed the r²SCAN line-up by up to 0.05 eV. Relaxed in the DFT code's r²SCAN, eleven alloys' lattice constants lay from 0.1% below to 0.8% above the interpolated ones, so an alloy's strains can be out by that much. Two B cations in equal amounts are in rock-salt order, whose gap may be far from a random alloy's. The layers share an AO plane at one interface and a BO₂ plane at the other, and the barriers are the mean of the two. Those planes leave no charge even where the cations' valences differ, so any electron gas is left out.", "definitions": "The barrier for electrons is the second layer's conduction edge less the first's, and that for holes is the first's valence edge less the second's. Of the four methods, the last is the result, and the only one that the check against measurements speaks of. The substrate only sets the lattice in the plane. Strain is positive under tension, against a lattice that in an alloy is interpolated linearly between calculated ones.", "barriers_from_the_first_layer_into_the_second_eV": {"r²SCAN": {"electrons": 1.168, "holes": -0.22}, "HSE06": {"electrons": 1.179, "holes": -0.346}, "dielectric-dependent hybrid": {"electrons": 1.177, "holes": -0.347}, "that hybrid with spin–orbit coupling": {"electrons": 0.837, "holes": -0.354}}, "calculated_alignment": "staggered (type II)", "layers": [{"material": "PbSnO₃", "is_an_ordered_model_of_an_alloy": false, "strains_along_the_cell_vectors_in_the_plane_percent": [1.09, 1.09], "principal_strains_in_the_plane_percent": [1.09, 1.09], "strain_along_the_growth_percent": -1.31, "mean_bonds_A": {"Sn–O": 2.073}, "mean_B_O_B_angles_degrees": {"in the plane": 161.5, "across the plane": 157.8}, "electronic_permittivity_r2scan": 5.58, "share_of_exact_exchange": 0.179, "orbitals_of_the_edges_r2scan": {"valence": {"O 2p": 0.763, "Sn 5p": 0.006, "Pb 6s": 0.222}, "conduction": {"O 2s": 0.122, "O 2p": 0.281, "Sn 5s": 0.552, "Pb 6s": 0.044}}, "gap_eV": {"r²SCAN": 2.193, "HSE06": 2.882, "dielectric-dependent hybrid": 3.026, "that hybrid with spin–orbit coupling": 3.016}, "structure_before_relaxing_A": {"symbols": ["O", "O", "O", "O", "O", "O", "O", "O", "O", "O", "O", "O", "Sn", "Sn", "Sn", "Sn", "Pb", "Pb", "Pb", "Pb"], "cell": [[5.822, 0.0, 0.0], [0.0, 5.822, 0.0], [0.0, 0.0, 8.091009]], "positions": [[1.30995, 1.60105, -0.202287], [4.22095, 1.30995, 0.202287], [1.60105, 4.51205, -0.202287], [4.51205, 4.22095, 0.202287], [0.291084, 0.0, 2.022752], [2.619916, 2.911, 2.022752], [1.30995, 1.60105, 4.247791], [4.22095, 1.30995, 3.843218], [1.60105, 4.51205, 4.247791], [4.51205, 4.22095, 3.843218], [-0.291084, 0.0, 6.068257], [3.202084, 2.911, 6.068257], [0.0, 0.0, 0.0], [2.911, 2.911, 0.0], [0.0, 0.0, 4.045505], [2.911, 2.911, 4.045505], [2.911, 0.0, 2.022752], [0.0, 2.911, 2.022752], [2.911, 0.0, 6.068257], [0.0, 2.911, 6.068257]]}, "structure_after_relaxing_A": {"symbols": ["O", "O", "O", "O", "O", "O", "O", "O", "O", "O", "O", "O", "Sn", "Sn", "Sn", "Sn", "Pb", "Pb", "Pb", "Pb"], "cell": [[5.822, 0.0, 0.0], [0.0, 5.822, 0.0], [0.0, 0.0, 8.037182]], "positions": [[1.456498, 1.454491, 7.701724], [4.367498, 1.456509, 0.335458], [1.454502, 4.365491, 7.701724], [4.365502, 4.367509, 0.335458], [0.394498, -0.000218, 2.009295], [2.516502, 2.910782, 2.009295], [1.456498, 1.454491, 4.354049], [4.367498, 1.456509, 3.683133], [1.454502, 4.365491, 4.354049], [4.365502, 4.367509, 3.683133], [5.427502, 0.000218, 6.027886], [3.305498, 2.911218, 6.027886], [0.0, -0.0, -0.0], [2.911, 2.911, -0.0], [0.0, -0.0, 4.018591], [2.911, 2.911, 4.018591], [3.005548, 0.000663, 2.009295], [-0.094548, 2.911663, 2.009295], [2.816452, -0.000663, 6.027886], [0.094548, 2.910337, 6.027886]]}}, {"material": "PbZr₀.₂₅Hf₀.₇₅O₃", "is_an_ordered_model_of_an_alloy": true, "strains_along_the_cell_vectors_in_the_plane_percent": [0.0, 0.0], "principal_strains_in_the_plane_percent": [0.0, 0.0], "strain_along_the_growth_percent": -0.07, "mean_bonds_A": {"Zr–O": 2.104, "Hf–O": 2.09}, "mean_B_O_B_angles_degrees": {"in the plane": 158.8, "across the plane": 158.7}, "electronic_permittivity_r2scan": 5.81, "share_of_exact_exchange": 0.172, "orbitals_of_the_edges_r2scan": {"valence": {"O 2p": 0.765, "Pb 6s": 0.226}, "conduction": {"O 2s": 0.148, "O 2p": 0.065, "Zr 4d": 0.028, "Hf 5s": 0.007, "Hf 6s": 0.006, "Hf 5d": 0.062, "Pb 6p": 0.677}}, "gap_eV": {"r²SCAN": 3.141, "HSE06": 3.716, "dielectric-dependent hybrid": 3.856, "that hybrid with spin–orbit coupling": 3.499}, "structure_before_relaxing_A": {"symbols": ["O", "O", "O", "O", "O", "O", "O", "O", "O", "O", "O", "O", "Zr", "Hf", "Hf", "Hf", "Pb", "Pb", "Pb", "Pb"], "cell": [[5.822, 0.0, 0.0], [0.0, 5.822, 0.0], [0.0, 0.0, 8.233]], "positions": [[1.30995, 1.60105, -0.205839], [4.22095, 1.30995, 0.205839], [1.60105, 4.51205, -0.205839], [4.51205, 4.22095, 0.205839], [0.291081, 0.0, 2.05825], [2.619919, 2.911, 2.05825], [1.30995, 1.60105, 4.322339], [4.22095, 1.30995, 3.910661], [1.60105, 4.51205, 4.322339], [4.51205, 4.22095, 3.910661], [-0.291081, 0.0, 6.17475], [3.202081, 2.911, 6.17475], [0.0, 0.0, 0.0], [2.911, 2.911, 0.0], [0.0, 0.0, 4.1165], [2.911, 2.911, 4.1165], [2.911, 0.0, 2.05825], [0.0, 2.911, 2.05825], [2.911, 0.0, 6.17475], [0.0, 2.911, 6.17475]]}, "structure_after_relaxing_A": {"symbols": ["O", "O", "O", "O", "O", "O", "O", "O", "O", "O", "O", "O", "Zr", "Hf", "Hf", "Hf", "Pb", "Pb", "Pb", "Pb"], "cell": [[5.822, 0.0, 0.0], [-0.0, 5.822, 0.0], [-0.00144, -0.004719, 8.226896]], "positions": [[1.266545, 1.648839, 7.935858], [4.165332, 1.267692, 0.288753], [1.655228, 4.549589, 7.938144], [4.554014, 4.168443, 0.291039], [0.386754, 0.03505, 2.064851], [2.529366, 2.948839, 2.05717], [1.291681, 1.614838, 4.40377], [4.203784, 1.293047, 3.822473], [1.616775, 4.524234, 4.404423], [4.528879, 4.202443, 3.823126], [5.433806, -0.039769, 6.162045], [3.291194, 2.868442, 6.169726], [-0.0, -0.0, -0.0], [2.911, 2.911, -0.0], [-0.00072, -0.002359, 4.113448], [2.91028, 2.908641, 4.113448], [2.947306, -0.066385, 2.061333], [-0.039514, 2.848901, 2.06409], [2.873253, 0.061666, 6.165563], [0.038074, 2.968381, 6.162806]]}}], "superlattice": {"thicknesses_A": {"PbSnO₃": 22.1, "PbZr₀.₂₅Hf₀.₇₅O₃": 26.7}, "atoms_held": [1, 3, 6, 8, 11, 14, 17, 20, 23, 26, 29, 31, 34, 36, 39, 42, 45, 48, 51, 53, 56, 59, 63, 66, 70, 73, 76, 79, 82, 85, 89, 92, 95, 98, 102, 105, 108, 111, 115, 118], "structure_before_relaxing_A": {"symbols": ["O", "O", "O", "O", "O", "O", "O", "O", "O", "O", "O", "O", "O", "O", "O", "O", "O", "O", "O", "O", "O", "O", "O", "O", "O", "O", "O", "O", "O", "O", "O", "O", "O", "Sn", "Sn", "Sn", "Sn", "Sn", "Sn", "Sn", "Sn", "Sn", "Sn", "Sn", "Pb", "Pb", "Pb", "Pb", "Pb", "Pb", "Pb", "Pb", "Pb", "Pb", "Pb", "O", "O", "O", "O", "O", "O", "O", "O", "O", "O", "O", "O", "O", "O", "O", "O", "O", "O", "O", "O", "O", "O", "O", "O", "O", "O", "O", "O", "O", "O", "O", "O", "O", "O", "O", "O", "O", "O", "O", "Zr", "Zr", "Zr", "Hf", "Hf", "Hf", "Hf", "Hf", "Hf", "Hf", "Hf", "Hf", "Hf", "Pb", "Pb", "Pb", "Pb", "Pb", "Pb", "Pb", "Pb", "Pb", "Pb", "Pb", "Pb", "Pb"], "cell": [[5.822, 0.0, 0.0], [0.0, 5.822, 0.0], [-0.00468, -0.015337, 48.839662]], "positions": [[1.451818, 1.439154, 48.504205], [1.456498, 1.454491, 7.701724], [1.456498, 1.454491, 15.738906], [4.367498, 1.456509, 8.37264], [4.367498, 1.456509, 16.409822], [1.449822, 4.350154, 48.504205], [1.454502, 4.365491, 7.701724], [1.454502, 4.365491, 15.738906], [4.365502, 4.367509, 8.37264], [4.365502, 4.367509, 16.409822], [0.394498, -0.000218, 2.009295], [0.394498, -0.000218, 10.046477], [0.394498, -0.000218, 18.083659], [2.516502, 2.910782, 2.009295], [2.516502, 2.910782, 10.046477], [2.516502, 2.910782, 18.083659], [1.456498, 1.454491, 4.354049], [1.456498, 1.454491, 12.391231], [1.456498, 1.454491, 20.428413], [4.367498, 1.456509, 3.683133], [4.367498, 1.456509, 11.720315], [4.367498, 1.456509, 19.757497], [1.454502, 4.365491, 4.354049], [1.454502, 4.365491, 12.391231], [1.454502, 4.365491, 20.428413], [4.365502, 4.367509, 3.683133], [4.365502, 4.367509, 11.720315], [4.365502, 4.367509, 19.757497], [5.427502, 0.000218, 6.027886], [5.427502, 0.000218, 14.065068], [3.305498, 2.911218, 6.027886], [3.305498, 2.911218, 14.065068], [3.305498, 2.911218, 22.10225], [0.0, 0.0, 0.0], [0.0, 0.0, 8.037182], [0.0, 0.0, 16.074364], [2.911, 2.911, 8.037182], [2.911, 2.911, 16.074364], [0.0, 0.0, 4.018591], [0.0, 0.0, 12.055773], [0.0, 0.0, 20.092955], [2.911, 2.911, 4.018591], [2.911, 2.911, 12.055773], [2.911, 2.911, 20.092955], [3.005548, 0.000663, 2.009295], [3.005548, 0.000663, 10.046477], [3.005548, 0.000663, 18.083659], [5.727452, 2.911663, 2.009295], [5.727452, 2.911663, 10.046477], [5.727452, 2.911663, 18.083659], [2.816452, -0.000663, 6.027886], [2.816452, -0.000663, 14.065068], [0.094548, 2.910337, 6.027886], [0.094548, 2.910337, 14.065068], [0.094548, 2.910337, 22.10225], [1.267625, 1.652378, 23.867936], [1.266185, 1.647659, 32.094832], [1.264745, 1.64294, 40.321728], [4.164972, 1.266512, 24.447727], [4.163532, 1.261793, 32.674623], [4.162092, 1.257074, 40.901519], [4.165332, 1.267692, 0.288753], [1.656308, 4.553128, 23.870222], [1.654868, 4.548409, 32.097118], [1.653428, 4.54369, 40.324014], [4.553654, 4.167263, 24.450013], [4.552214, 4.162544, 32.676909], [4.550774, 4.157825, 40.903805], [4.554014, 4.168443, 0.291039], [0.386394, 0.03387, 26.223825], [0.384954, 0.029151, 34.450721], [0.383514, 0.024432, 42.677617], [2.529006, 2.947659, 26.216144], [2.527566, 2.94294, 34.44304], [2.526126, 2.938221, 42.669936], [1.291321, 1.613658, 28.562744], [1.289881, 1.608939, 36.78964], [1.288441, 1.60422, 45.016536], [4.203424, 1.291867, 27.981447], [4.201984, 1.287148, 36.208343], [4.200544, 1.282429, 44.435239], [1.616415, 4.523054, 28.563397], [1.614975, 4.518335, 36.790293], [1.613535, 4.513616, 45.017189], [4.528519, 4.201263, 27.9821], [4.527079, 4.196544, 36.208996], [4.525639, 4.191825, 44.435892], [5.434886, 5.78577, 22.094123], [5.433446, 5.781051, 30.321019], [5.432006, 5.776332, 38.547915], [5.430566, 5.771613, 46.774811], [3.290834, 2.867262, 30.3287], [3.289394, 2.862543, 38.555596], [3.287954, 2.857824, 46.782492], [-0.00036, -0.00118, 24.158974], [-0.0018, -0.005899, 32.38587], [-0.00324, -0.010618, 40.612766], [2.91064, 2.90982, 24.158974], [2.9092, 2.905101, 32.38587], [2.90776, 2.900382, 40.612766], [2.911, 2.911, -0.0], [-0.00108, -0.003539, 28.272422], [-0.00252, -0.008258, 36.499318], [-0.00396, -0.012977, 44.726214], [2.90992, 2.907461, 28.272422], [2.90848, 2.902742, 36.499318], [2.90704, 2.898023, 44.726214], [2.946946, 5.754435, 26.220307], [2.945506, 5.749716, 34.447203], [2.944066, 5.744997, 42.674099], [5.782126, 2.847721, 26.223064], [5.780686, 2.843002, 34.44996], [5.779246, 2.838283, 42.676856], [2.874333, 0.065205, 22.097641], [2.872893, 0.060486, 30.324537], [2.871453, 0.055767, 38.551433], [2.870013, 0.051048, 46.778329], [0.037714, 2.967201, 30.32178], [0.036274, 2.962482, 38.548676], [0.034834, 2.957763, 46.775572]]}, "structure_after_relaxing_A": {"symbols": ["O", "O", "O", "O", "O", "O", "O", "O", "O", "O", "O", "O", "O", "O", "O", "O", "O", "O", "O", "O", "O", "O", "O", "O", "O", "O", "O", "O", "O", "O", "O", "O", "O", "Sn", "Sn", "Sn", "Sn", "Sn", "Sn", "Sn", "Sn", "Sn", "Sn", "Sn", "Pb", "Pb", "Pb", "Pb", "Pb", "Pb", "Pb", "Pb", "Pb", "Pb", "Pb", "O", "O", "O", "O", "O", "O", "O", "O", "O", "O", "O", "O", "O", "O", "O", "O", "O", "O", "O", "O", "O", "O", "O", "O", "O", "O", "O", "O", "O", "O", "O", "O", "O", "O", "O", "O", "O", "O", "O", "Zr", "Zr", "Zr", "Hf", "Hf", "Hf", "Hf", "Hf", "Hf", "Hf", "Hf", "Hf", "Hf", "Pb", "Pb", "Pb", "Pb", "Pb", "Pb", "Pb", "Pb", "Pb", "Pb", "Pb", "Pb", "Pb"], "cell": [[5.822, 0.0, 0.0], [0.0, 5.822, 0.0], [-0.00468, -0.015337, 48.839662]], "positions": [[1.487506, 1.374225, 48.555351], [1.456498, 1.454491, 7.701724], [1.461158, 1.460605, 15.746131], [4.367498, 1.456509, 8.37264], [4.414361, 1.515992, 16.385439], [1.406863, 4.302979, 48.555964], [1.454502, 4.365491, 7.701724], [1.451723, 4.371806, 15.74615], [4.365502, 4.367509, 8.37264], [4.322468, 4.425527, 16.385906], [0.34787, -0.170912, 2.0093], [0.394498, -0.000218, 10.046477], [0.367103, 0.148605, 18.074324], [2.605137, 2.778598, 2.021633], [2.516502, 2.910782, 10.046477], [2.549586, 3.063046, 18.07682], [1.467429, 1.427492, 4.322641], [1.456498, 1.454491, 12.391231], [1.403577, 1.534647, 20.382734], [4.307687, 1.377523, 3.71861], [4.367498, 1.456509, 11.720315], [4.408963, 1.520452, 19.792933], [1.448415, 4.343083, 4.328446], [1.454502, 4.365491, 12.391231], [1.515661, 4.446957, 20.383201], [4.437951, 4.285718, 3.720422], [4.365502, 4.367509, 11.720315], [4.32992, 4.429507, 19.794732], [5.441923, -0.118049, 6.030688], [5.427502, 0.000218, 14.065068], [3.293836, 2.797526, 6.031756], [3.305498, 2.911218, 14.065068], [3.215167, 3.062469, 22.101803], [0.00053, 0.026004, -0.024981], [-0.0, 0.0, 8.037182], [-0.005203, -0.005838, 16.06455], [2.911, 2.911, 8.037182], [2.917658, 2.904517, 16.065754], [-0.004076, 0.020671, 4.02312], [0.0, 0.0, 12.055773], [0.002718, -0.016351, 20.080515], [2.91849, 2.929704, 4.029311], [2.911, 2.911, 12.055773], [2.91443, 2.894238, 20.08733], [2.977418, 0.220295, 1.998181], [3.005548, 0.000663, 10.046477], [2.987413, -0.175405, 18.084554], [5.757868, 3.136143, 2.005592], [5.727452, 2.911663, 10.046477], [5.746588, 2.740303, 18.083213], [2.820696, 0.136362, 6.021383], [2.816452, -0.000663, 14.065068], [0.087788, 3.05389, 6.020292], [0.094548, 2.910337, 14.065068], [0.072688, 2.672928, 22.091102], [1.313711, 1.63932, 23.917115], [1.266185, 1.647659, 32.094832], [1.303441, 1.597358, 40.312269], [4.33426, 1.455023, 24.448217], [4.163532, 1.261793, 32.674623], [4.15358, 1.240522, 40.854355], [4.312871, 1.368781, 0.231067], [1.614079, 4.541026, 23.922295], [1.654868, 4.548409, 32.097118], [1.612679, 4.498347, 40.314728], [4.39143, 4.355348, 24.445322], [4.552214, 4.162544, 32.676909], [4.559817, 4.141461, 40.858061], [4.431846, 4.295799, 0.219874], [0.359174, 0.15585, 26.219275], [0.384954, 0.029151, 34.450721], [0.305468, -0.16144, 42.681022], [2.561559, 3.059966, 26.212117], [2.527566, 2.94294, 34.44304], [2.594065, 2.756786, 42.663385], [1.373603, 1.560694, 28.536288], [1.289881, 1.608939, 36.78964], [1.511364, 1.362112, 44.98045], [4.384525, 1.492607, 27.984228], [4.201984, 1.287148, 36.208343], [4.304822, 1.36594, 44.467149], [1.540664, 4.471933, 28.533091], [1.614975, 4.518335, 36.790293], [1.386782, 4.268935, 44.984941], [4.350827, 4.403068, 27.98968], [4.527079, 4.196544, 36.208996], [4.420832, 4.275215, 44.480963], [5.523125, 5.975024, 22.089492], [5.485691, 5.951623, 30.315192], [5.432006, 5.776332, 38.547915], [5.497087, 5.656372, 46.786975], [3.24474, 3.030352, 30.324062], [3.289394, 2.862543, 38.555596], [3.215521, 2.743615, 46.775723], [-0.001774, -0.04957, 24.166228], [-0.0018, -0.005899, 32.38587], [-0.005159, 0.028254, 40.5971], [2.912623, 2.86692, 24.168638], [2.9092, 2.905101, 32.38587], [2.912022, 2.937572, 40.59307], [2.908282, 2.953152, -0.02372], [-0.004985, -0.042266, 28.268452], [-0.00252, -0.008258, 36.499318], [-0.002585, 0.038809, 44.731733], [2.916704, 2.868628, 28.269606], [2.90848, 2.902742, 36.499318], [2.903769, 2.948231, 44.71856], [2.950596, 5.55318, 26.205894], [2.945506, 5.749716, 34.447203], [2.954286, 6.067889, 42.700846], [5.777653, 2.639201, 26.204192], [5.780686, 2.843002, 34.44996], [5.775304, 3.157317, 42.700853], [2.843509, -0.234738, 22.090608], [2.860132, -0.196322, 30.291025], [2.871453, 0.055767, 38.551433], [2.853209, 0.263184, 46.790664], [0.052063, 2.71592, 30.289431], [0.036274, 2.962482, 38.548676], [0.039873, 3.169649, 46.774917]]}}, "run_times": ["r²SCAN relaxation of a strained layer in the DFT code, 4 runs (20 atoms): 33 to 144 s each on 16 vCPUs (AMD EPYC, Intel Xeon).", "r²SCAN bands and permittivity of a strained layer in the DFT code, 2 runs (20 atoms): 114 to 363 s each on 16 vCPUs (Intel Xeon).", "r²SCAN, HSE06, dielectric-dependent hybrid and spin–orbit levels of a strained layer in the DFT code, 2 runs (20 atoms): 166 to 220 s each on 16 vCPUs (AMD EPYC, Intel Xeon).", "r²SCAN relaxation of the superlattice (120 atoms): 411 s on 16 vCPUs (AMD EPYC)."]}